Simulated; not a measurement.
{"formula": "K3ErTm2Se6", "space_group": "C2/m", "property": "relaxed structure and formation energy", "method": {"name": "r²SCAN+rVV10", "program": "our DFT code"}, "notes": ["A learned potential took the relaxation's first steps, and DFT finished it. No distortion of lower symmetry was looked for, except any that an order of spins or orbitals brings, so the crystal may be unstable against one.", "The hull is built from a list of measured and predicted phases of these elements, in the same method. Most of those were relaxed by a learned potential and then loosely by DFT, which in a few left the potential's cell as it was.", "A label such as K1 counts that element's sites, in the structure's order.", "The formation energy is relative to bcc K, hcp Er (taken without spin, though weak 5d moments would lower that metal by about 20 meV per atom in r²SCAN with 4f frozen), hcp Tm (taken without spin, though weak 5d moments would lower that metal by about 25 meV per atom in r²SCAN with 4f frozen) and trigonal Se.", "Our list of phases has no other structure of this formula, so none was compared.", "Er and Tm are calculated as trivalent, with their 4f electrons held in the core, so those moments and levels are left out. Their PAW files are pslibrary's, regenerated with an added f projector that was set by agreement with VASP.", "Holding 4f in the core leaves false steps in formation energy from one lanthanide to the next. The energy above the hull mostly cancels these steps. A frozen 4f shell overstates the lanthanides' contraction. In our r²SCAN tests against measured cells, insulators' volumes were typically 2% too large with Pr or Nd and 1 to 2% too small with Dy to Tm, against 0.5% too large with Y, La or Lu. Tm's empty 4f level may really lie below the conduction band, and narrow the gap.", "The gap in r²SCAN+rVV10 is usually too narrow, unless a real 4f level lies inside it."], "structure": {"cell": {"a": 7.133, "b": 12.354, "c": 7.911, "beta": 107.5}, "sites": [["K", "2a", 0, 0, 0], ["K", "4g", 0, 0.3336, 0], ["Er", "2d", 0, 0.5, 0.5], ["Tm", "4h", 0, 0.1667, 0.5], ["Se", "4i", 0.234, 0, 0.7051], ["Se", "8j", 0.2357, 0.3328, 0.7052]], "relaxed_in": "r²SCAN+rVV10", "before_relaxation": {"source": "a calculated one from the Alexandria database", "space_group": "C2/m", "cell": {"a": 7.22, "b": 12.506, "c": 8.043, "beta": 107.41}, "sites": [["K", "2a", 0, 0, 0], ["K", "4g", 0, 0.3335, 0], ["Er", "2d", 0, 0.5, 0.5], ["Tm", "4h", 0, 0.1667, 0.5], ["Se", "4i", 0.2333, 0, 0.7029], ["Se", "8j", 0.2349, 0.3328, 0.703]]}}, "values": {"formation_energy_eV_per_atom": -2.049, "energy_above_hull_meV_per_atom": 0, "band_gap_eV": 2.29, "gap_is_direct": false, "least_direct_gap_eV": 2.83, "density_g_per_cm3": 5.48, "volume_Å3_per_atom": 27.7, "magnetic_order_without_4f_moments": "none", "dimensions_of_bonding": 3, "is_polar": false, "nearest_neighbours_Å": {"Tm–Se": 2.83, "Er–Se": 2.84, "K–Se": 3.25}, "neighbours": {"K1": "6 Se (2 at 3.25 and 4 at 3.26 Å) [KSe₆ octahedron, angles 78 to 102°]", "K2": "6 Se (2 at 3.25 and 4 at 3.26 Å) [KSe₆ octahedron, angles 78 to 102°]", "Er": "6 Se at 2.84 Å [ErSe₆ octahedron, angles 87 to 93°]", "Tm": "6 Se at 2.83 Å [TmSe₆ octahedron, angles 87 to 93°]", "Se1": "2 Tm at 2.83 Å, 1 Er at 2.84 Å and 3 K (1 at 3.25 and 2 at 3.26 Å)", "Se2": "2 Tm at 2.83 Å, 1 Er at 2.84 Å and 3 K (1 at 3.25 and 2 at 3.26 Å)"}, "lowest_mixture_of_other_formulas": [{"formula": "KTmSe2", "space_group": "R-3m", "share_of_atoms": 0.667, "formation_energy_eV_per_atom": -2.048, "structure_is_by_analogy": true}, {"formula": "KErSe2", "space_group": "R-3m", "share_of_atoms": 0.333, "formation_energy_eV_per_atom": -2.05, "structure_is_by_analogy": true}], "energy_above_that_mixture_meV_per_atom": 0}, "notes_on_the_results": {"notes": ["Through its 6 Se, Er shares edges with 6 Tm. Through its 6 Se, Tm shares edges with 3 Er and 3 Tm. That count leaves out K.", "No moments survive from a start with parallel spins.", "The band gap is indirect, from Γ to the zone-boundary point k = (0, 1, 0). The least direct gap lies at a point near k = (0, 0.89, 0). Here k is in the reciprocal axes of the conventional cell."], "on_the_method": {"known_error": "On compounds with a large volume per atom in our tests, it missed measured formation enthalpies by 0.06 eV per atom and volumes by 1.7% on average. Its competing phases and elements may have used any of our builds. Put on one zero, their energies agreed within 0.13 meV per atom in nine of ten, but about one magnetic run in fifty ended in another state."}}, "run_times": {"relaxation_and_ground_state": ["The learned potential PET-OMat, first guess at the structure, which DFT may not use (12 atoms): 10 s on 4 vCPUs (AMD EPYC).", "Our DFT code, r²SCAN+rVV10 single point (12 atoms, 30 k-points, spin-polarised): 29 s on 4 vCPUs (Intel Xeon).", "Our DFT code, r²SCAN+rVV10 single point (12 atoms, 135 k-points): 16 s on 16 vCPUs (Intel Xeon).", "Our DFT code, r²SCAN+rVV10 relaxation (12 atoms, 30 k-points, 5 steps): 15 s on 16 vCPUs (Intel Xeon).", "Our DFT code, r²SCAN+rVV10 single point with band energies (12 atoms, 30 k-points, bands at 77 k-points): 11 s on 16 vCPUs (Intel Xeon).", "Our DFT code, r²SCAN+rVV10 single point with band energies, 2 runs (12 atoms, 30 k-points): 29 s (bands at 18 k-points) and 29 s (bands at 27 k-points) on 4 vCPUs (Intel Xeon).", "Together these used 18 vCPU-minutes."]}}